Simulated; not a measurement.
{"material": "amorphous SiO₂/largely crystalline HfO₂ with an oxide layer of Rb, at 10.9×10¹⁴ cations/cm²", "family": "thinner and thicker dipole layers between amorphous silica and largely crystalline hafnia", "design": {"dopant": "Rb", "codopant": null, "share": 50, "cations": 12}, "added_cations_1e14_per_cm2": {"Rb": 10.88}, "method": "Learned potentials made this structure. NEP89 quenched the two films, and PET-MAD relaxed them, and then, with every mass set to 25 u, melted the middle of the stack at 5000 K, held it at 3200 K for 4.5 ps, cooled it to 1400 K in 9 ps and then to 100 K, and relaxed it. r²SCAN at 500 eV (PAW, Γ point, dipole correction) then relaxed it for up to 12 steps, towards 0.12 eV/Å. Atoms tagged 0 stayed where the potentials put them, and those tagged 2 moved as one body. The undoped stacks' and crystalline oxides' values were calculated beforehand in the DFT code, with the same PAW files. A threshold shift is the vacuum step of a blank, which is the same stack with a layer of HfO₂, less this stack's. The blank's layer has as many cations as this one. What HSE06 adds to the blank is taken from a blank with eight. No cell was tested for whether bonds still join the silica to the hafnia.", "check_against_measurements": "At this dose the method failed its check. With La, Al and Y, mean shifts from the blank were 0.37 V off, where predicting no shift gives 0.29, though the three came out in the measured order. From the stack with no layer, which wasn't the check's zero, they were 0.20 V off. The measured values were interpolated or scaled from other doses, and the other elements and quantities are unchecked at this one. No measured shift was compared for Rb.", "limits": "There is no silicon channel, gate metal or fixed charge, and the layer was put at the interface by hand. The potentials have no explicit long-range electrostatics. PET-MAD's energies favour large dipoles more than r²SCAN's do, so it probably exaggerates differences between layers. The slab's free faces can set its gap. The melt's height is fixed by an assumed volume for each oxide, which the added thickness mostly repeats.", "note": "This is one small glass. Its step scatters from glass to glass by 0.6 to 1.2 V, depending on the layer, so only the mean of many is a prediction. A state's shares are as the DFT code divides it among the atoms, and another division would give other shares.", "zero_of_the_shifts": "The blank only adds HfO₂ to HfO₂, which should shift nothing, yet its vacuum step lies 0.41 ± 0.05 V from that of the stack with no layer, for an unknown cause. So the zero of these shifts is unsure by about that much, and those from the blank were mostly more negative than the measured ones.", "threshold_shift_of_all_cells_V": {"mean": -2.973, "standard_error": 0.124, "cells": 98, "mean_from_the_stack_with_no_layer": -2.576}, "left_out_of_the_mean_because": "the gap was under 0.2 eV", "r2SCAN": {"vacuum_step_hafnia_less_silica_eV": -0.447, "slab_gap_eV": 0.186, "highest_filled_state_shares": {"O": 0.45, "Si": 0.06, "Hf": 0.04, "Rb": 0.45}, "lowest_empty_state_shares": {"O": 0.41, "Si": 0.0, "Hf": 0.58, "Rb": 0.01}, "threshold_shift_V": -0.789, "largest_force_left_eV_per_angstrom": 0.742, "dopants": {"Rb": {"effective_coordination_number": 4.68, "oxygen_bond_angstrom": 2.883, "share_of_its_oxygens_on_Si": 0.43, "share_of_its_oxygens_on_Hf": 0.52}}, "Si_O_Si_bridges": 47, "oxygens_on_one_Si": 2, "O_O_bonds": 1}, "structure_from_the_learned_potentials": {"cell_angstrom": [10.5, 10.5, 31.0], "elements": "O Si O O Si Si O O O O O Si O Si O Si O O Si O O O O Si Si O Si O Si O Si O O O Si Si O O Si O O O Si O Si O Si Si Si O O O Si Si O O O Si O O O O O O O Si O O O O O O O O O Hf Hf O O O O O O O O Hf O O O O O O O Hf O O O O O O Hf Hf O O O O Hf O Hf Hf O O O Hf Hf O O O O Hf O O O Hf O Hf O O O Hf Hf Hf O Hf O Hf O Hf Hf Hf Hf O O Hf O Rb Rb Rb O O Rb Rb O Rb O Rb Rb O Rb Rb Rb Rb", "tags": "100000110010011000101101101111001010101110010001001100001110001000001010212211122222122112221212211112211111122111121221112122222222221111221111111111111111111111", "positions_angstrom": [[8.411, 9.481, 9.691], [5.124, 1.172, 6.286], [5.323, 3.706, 8.624], [8.865, 1.651, 5.989], [7.66, 2.62, 6.508], [10.136, 1.412, 6.959], [7.562, 1.572, 12.515], [3.07, 2.538, 11.996], [8.237, 4.099, 6.255], [4.528, 6.225, 8.63], [0.154, 8.634, 12.309], [8.641, 9.618, 8.116], [7.549, 8.554, 5.264], [3.45, 0.969, 11.95], [1.649, 9.425, 10.375], [0.167, 6.698, 8.65], [8.772, 8.165, 7.414], [3.753, 8.69, 9.091], [2.859, 9.981, 9.461], [9.89, 0.076, 7.837], [9.919, 4.281, 10.204], [4.954, 1.003, 12.632], [0.75, 8.021, 7.854], [9.769, 7.488, 11.616], [1.77, 9.037, 11.975], [2.434, 0.303, 8.15], [7.306, 8.785, 10.609], [8.154, 7.845, 11.635], [2.32, 3.52, 10.966], [3.338, 4.375, 10.051], [5.025, 7.752, 8.674], [9.002, 6.321, 5.446], [6.165, 1.873, 10.365], [10.246, 2.674, 7.988], [9.191, 1.868, 12.226], [6.013, 2.256, 8.821], [10.066, 1.014, 13.164], [3.163, 4.462, 7.227], [10.331, 2.774, 9.621], [1.362, 4.445, 11.91], [6.502, 9.889, 11.434], [3.552, 1.296, 5.906], [1.809, 5.321, 6.924], [3.712, 0.49, 10.421], [9.44, 5.14, 6.474], [1.423, 5.681, 8.477], [2.34, 0.419, 6.54], [10.255, 4.58, 11.802], [8.935, 7.883, 5.805], [7.305, 10.165, 7.391], [2.695, 7.892, 12.484], [9.364, 3.505, 12.622], [4.047, 4.688, 8.619], [1.264, 8.144, 6.305], [5.156, 1.198, 7.924], [0.493, 4.634, 6.204], [6.238, 7.852, 9.796], [6.301, 0.977, 11.715], [9.416, 1.808, 10.565], [9.471, 5.82, 7.951], [0.996, 1.225, 6.134], [10.416, 8.448, 5.401], [9.793, 6.03, 12.349], [2.024, 6.709, 6.058], [6.22, 2.295, 5.796], [6.49, 9.203, 6.343], [7.465, 2.416, 8.112], [5.609, 8.139, 7.199], [10.189, 7.163, 10.092], [2.268, 9.375, 6.017], [1.397, 2.598, 9.999], [5.518, 10.246, 5.608], [4.385, 4.964, 25.686], [1.602, 10.14, 20.696], [6.869, 10.212, 23.918], [8.344, 3.213, 25.305], [9.479, 7.004, 21.544], [5.618, 8.938, 22.056], [0.862, 5.219, 22.135], [1.619, 3.209, 23.919], [4.387, 8.461, 25.682], [6.866, 3.214, 23.922], [9.592, 3.221, 23.718], [4.387, 1.462, 25.683], [10.071, 4.661, 17.334], [5.754, 4.964, 24.213], [4.344, 10.215, 23.726], [4.035, 9.603, 19.812], [4.867, 3.33, 19.433], [1.619, 6.709, 23.922], [1.945, 1.457, 25.733], [9.639, 1.465, 25.671], [8.283, 1.187, 21.863], [0.506, 4.96, 24.204], [8.299, 3.047, 19.821], [7.199, 8.464, 25.734], [1.944, 4.957, 25.734], [0.426, 1.64, 22.125], [2.993, 8.368, 22.028], [3.004, 1.824, 21.345], [6.251, 4.101, 18.197], [0.509, 8.459, 24.202], [4.341, 6.715, 23.727], [6.23, 4.228, 21.881], [8.418, 8.743, 21.283], [0.696, 3.594, 19.813], [2.342, 8.603, 19.595], [7.195, 2.615, 17.344], [8.189, 1.217, 18.54], [0.509, 1.459, 24.201], [7.2, 1.462, 25.732], [6.833, 0.038, 19.394], [5.536, 1.257, 21.982], [6.965, 10.234, 21.343], [1.502, 3.265, 21.513], [1.945, 8.461, 25.733], [3.284, 4.526, 21.645], [6.868, 6.712, 23.923], [1.622, 10.21, 23.916], [9.488, 4.778, 19.132], [8.838, 0.437, 16.923], [2.727, 6.682, 20.014], [9.638, 4.965, 25.678], [8.053, 3.282, 21.819], [9.639, 8.461, 25.674], [8.345, 6.711, 25.306], [4.339, 3.218, 23.728], [9.592, 6.714, 23.717], [7.197, 4.962, 25.736], [3.09, 3.208, 25.312], [8.345, 10.211, 25.303], [5.756, 1.462, 24.211], [9.595, 10.213, 23.717], [3.092, 10.209, 25.309], [9.705, 0.319, 19.612], [4.654, 3.054, 21.336], [0.367, 8.345, 22.102], [2.587, 6.423, 21.96], [3.091, 6.709, 25.312], [5.757, 8.463, 24.211], [3.661, 10.207, 21.688], [5.226, 4.95, 16.871], [8.767, 5.094, 21.498], [10.185, 10.352, 21.434], [7.59, 5.513, 18.681], [8.525, 9.647, 14.428], [9.904, 2.571, 15.549], [5.692, 8.366, 17.701], [5.799, 9.124, 15.094], [2.375, 10.483, 12.654], [2.496, 5.051, 17.846], [1.646, 1.268, 18.459], [10.171, 6.635, 19.758], [5.794, 1.358, 15.435], [6.661, 7.905, 15.275], [9.575, 8.431, 17.802], [7.401, 5.224, 9.712], [1.902, 8.801, 17.762], [7.849, 5.634, 15.682], [5.882, 6.646, 20.705], [2.85, 8.761, 15.216], [5.247, 7.372, 13.076]]}, "structure_after_r2SCAN": {"cell_angstrom": [10.5, 10.5, 31.0], "elements": "O Si O O Si Si O O O O O Si O Si O Si O O Si O O O O Si Si O Si O Si O Si O O O Si Si O O Si O O O Si O Si O Si Si Si O O O Si Si O O O Si O O O O O O O Si O O O O O O O O O Hf Hf O O O O O O O O Hf O O O O O O O Hf O O O O O O Hf Hf O O O O Hf O Hf Hf O O O Hf Hf O O O O Hf O O O Hf O Hf O O O Hf Hf Hf O Hf O Hf O Hf Hf Hf Hf O O Hf O Rb Rb Rb O O Rb Rb O Rb O Rb Rb O Rb Rb Rb Rb", "tags": "100000110010011000101101101111001010101110010001001100001110001000001010212211122222122112221212211112211111122111121221112122222222221111221111111111111111111111", "positions_angstrom": [[8.428, 9.489, 9.686], [5.124, 1.172, 6.286], [5.323, 3.706, 8.624], [8.865, 1.651, 5.989], [7.66, 2.62, 6.508], [10.136, 1.412, 6.959], [7.543, 1.636, 12.476], [3.068, 2.552, 11.997], [8.237, 4.099, 6.255], [4.528, 6.225, 8.63], [0.222, 8.536, 12.347], [8.641, 9.618, 8.116], [7.549, 8.554, 5.264], [3.439, 0.976, 11.972], [1.64, 9.43, 10.391], [0.167, 6.698, 8.65], [8.772, 8.165, 7.414], [3.753, 8.69, 9.091], [2.851, 9.979, 9.478], [9.89, 0.076, 7.837], [9.886, 4.249, 10.219], [4.95, 0.998, 12.623], [0.75, 8.021, 7.854], [9.788, 7.454, 11.63], [1.801, 9.04, 12.003], [2.434, 0.303, 8.15], [7.324, 8.787, 10.602], [8.177, 7.853, 11.627], [2.322, 3.526, 10.96], [3.341, 4.369, 10.04], [5.025, 7.752, 8.674], [9.002, 6.321, 5.446], [6.146, 1.868, 10.354], [10.246, 2.674, 7.988], [9.195, 1.784, 12.226], [6.013, 2.256, 8.821], [9.957, 0.795, 13.128], [3.163, 4.462, 7.227], [10.319, 2.756, 9.632], [1.384, 4.496, 11.863], [6.501, 9.901, 11.388], [3.552, 1.296, 5.906], [1.809, 5.321, 6.924], [3.688, 0.496, 10.432], [9.44, 5.14, 6.474], [1.423, 5.681, 8.477], [2.34, 0.419, 6.54], [10.272, 4.532, 11.816], [8.935, 7.883, 5.805], [7.305, 10.165, 7.391], [2.842, 7.964, 12.424], [9.512, 3.387, 12.649], [4.047, 4.688, 8.619], [1.264, 8.144, 6.305], [5.156, 1.198, 7.924], [0.493, 4.634, 6.204], [6.261, 7.853, 9.772], [6.299, 0.98, 11.713], [9.43, 1.756, 10.557], [9.471, 5.82, 7.951], [0.996, 1.225, 6.134], [10.416, 8.448, 5.401], [9.746, 5.975, 12.316], [2.024, 6.709, 6.058], [6.22, 2.295, 5.796], [6.49, 9.203, 6.343], [7.465, 2.416, 8.112], [5.609, 8.139, 7.199], [10.199, 7.16, 10.093], [2.268, 9.375, 6.017], [1.391, 2.606, 9.995], [5.518, 10.246, 5.608], [5.33, 4.11, 26.015], [2.576, 9.317, 21.036], [7.815, 9.358, 24.247], [9.29, 2.359, 25.634], [10.405, 6.097, 21.864], [6.644, 8.063, 22.411], [1.674, 4.385, 22.456], [2.565, 2.356, 24.248], [5.333, 7.608, 26.011], [7.812, 2.36, 24.252], [10.537, 2.367, 24.047], [5.333, 0.608, 26.012], [11.029, 3.666, 17.693], [6.7, 4.11, 24.542], [5.29, 9.361, 24.054], [5.071, 8.86, 20.179], [5.758, 2.602, 19.827], [2.565, 5.855, 24.25], [2.89, 0.604, 26.062], [10.585, 0.611, 26.0], [9.207, 0.363, 22.227], [1.452, 4.106, 24.533], [9.084, 2.166, 20.079], [8.145, 7.61, 26.063], [2.89, 4.103, 26.063], [1.361, 0.772, 22.469], [4.039, 7.536, 22.305], [3.912, 1.024, 21.728], [7.085, 3.059, 18.419], [1.455, 7.605, 24.531], [5.286, 5.861, 24.056], [7.085, 3.463, 22.284], [9.457, 7.934, 21.742], [1.456, 2.729, 20.208], [3.369, 7.898, 19.848], [7.787, 1.398, 17.683], [9.128, 0.371, 18.84], [1.455, 0.605, 24.53], [8.146, 0.608, 26.062], [7.871, -0.906, 19.736], [6.45, 0.439, 22.309], [7.955, 9.37, 21.684], [2.365, 2.435, 21.835], [2.89, 7.607, 26.062], [4.119, 3.765, 21.968], [7.814, 5.858, 24.252], [2.568, 9.356, 24.245], [10.296, 3.904, 19.39], [10.033, -0.195, 17.298], [3.409, 5.926, 20.242], [10.583, 4.111, 26.008], [8.882, 2.425, 22.091], [10.585, 7.607, 26.003], [9.291, 5.857, 25.635], [5.285, 2.364, 24.057], [10.538, 5.86, 24.046], [8.143, 4.108, 26.065], [4.036, 2.355, 25.641], [9.291, 9.357, 25.632], [6.702, 0.608, 24.54], [10.541, 9.359, 24.046], [4.037, 9.355, 25.638], [10.593, -0.566, 20.015], [5.505, 2.291, 21.71], [1.433, 7.329, 22.396], [3.358, 5.686, 22.185], [4.037, 5.855, 25.641], [6.703, 7.609, 24.54], [4.62, 9.439, 22.023], [6.0, 3.769, 17.052], [9.615, 4.218, 21.806], [11.161, 9.47, 21.772], [8.405, 4.512, 18.801], [8.725, 9.5, 14.803], [10.663, 2.086, 15.525], [6.102, 9.443, 17.682], [5.948, 9.306, 14.925], [2.329, 10.524, 12.669], [3.324, 4.251, 18.013], [2.139, 0.535, 18.499], [10.882, 5.779, 20.008], [6.104, 1.666, 15.225], [6.46, 7.983, 15.392], [10.706, 7.618, 17.948], [7.294, 5.152, 10.17], [2.917, 8.276, 18.061], [7.502, 5.698, 16.043], [6.73, 5.903, 20.702], [3.215, 8.464, 15.334], [5.4, 7.357, 13.046]]}, "run_times": ["melt and quench of 2 cells with the learned potential PET-MAD, 64 runs (162 atoms): 3,650 to 7,437 s each on 4 vCPUs (AMD EPYC).", "r²SCAN relaxation, 106 runs (162 atoms): 187 to 972 s each on 16 vCPUs (AMD EPYC, Intel Xeon).", "HSE06 single point, 4 runs (162 atoms): 448 to 1,031 s each on 16 vCPUs (AMD EPYC, Intel Xeon).", "r²SCAN relaxation (162 atoms): 435 s on 16 vCPUs (AMD EPYC)."]}